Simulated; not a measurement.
{"formula": "Cs2GaTiI6", "space_group": "Immm", "property": "electric field gradients and quadrupole couplings", "method": {"name": "r²SCAN+U+rVV10 (U = 1.4 eV on Ti)", "program": "dft", "known_error": "In our tests on 74 crystals, none a known magnet or with a U, 83 quadrupole couplings lay typically 10% from the measured ones, but small ones can be far off, and in four salts with nearly degenerate d orbitals Fe's Mössbauer splittings were mostly 1.6 to 3 times too large."}, "notes": ["The gradients are for atoms at rest. Vzz is the tensor's principal value of largest size. A coupling is the size of eQVzz/h, for the isotope's tabulated quadrupole moment Q (Stone, IAEA, INDC(NDS)-0833, 2021). A site's number counts its element's sites in the structure's order.", "Spin–orbit coupling is left out, which can move the gradients at and beside I. In our tests it moved some heavy elements' by next to nothing, and Bi's in Bi₂Se₃ by over half.", "The gradients are those of the magnetic state, whose order, uneven filling of the orbitals or slight distortion can give a site a gradient or an asymmetry that the structure's symmetry forbids. Where it makes a site's atoms differ, the largest is given. An NQR line leaves out the hyperfine field of that order, which would split it.", "The remaining notes are on the crystal's structure and ground state.", "In our tests on five chlorides and bromides, the gap in r²SCAN with a U was up to 1.5 eV too narrow.", "r²SCAN+U+rVV10 can choose the wrong magnetic order, or give one to a crystal that really has none.", "A U can give moments to a compound with one d electron that really has none, as it does the metal SrVO₃, and VO₂, whose ions really pair.", "With a U, an order of the d orbitals can distort a crystal far more than it really does."], "caution": "The crystal's structure or ground state is in some doubt; see the notes after the results.", "values": {"sites": {"Cs": {"Vzz_1e21_V_per_m2": -0.52, "asymmetry": 0.52, "isotope": "133Cs", "quadrupole_coupling_size_MHz": 0.043, "highest_NQR_line_MHz": 0.009}, "Ga": {"Vzz_1e21_V_per_m2": -0.25, "asymmetry": 0.18, "isotope": "69Ga", "quadrupole_coupling_size_MHz": 1.03, "highest_NQR_line_MHz": 0.518}, "Ti": {"Vzz_1e21_V_per_m2": 7.99, "asymmetry": 0.07, "isotope": "49Ti", "quadrupole_coupling_size_MHz": 47.7, "highest_NQR_line_MHz": 10.2}, "I1": {"Vzz_1e21_V_per_m2": 32.2, "asymmetry": 0.16, "Vzz_axis": "along c (along its bonds to Ga and Ti)", "isotope": "127I", "quadrupole_coupling_size_MHz": 535, "highest_NQR_line_MHz": 160}, "I2": {"Vzz_1e21_V_per_m2": 33.2, "asymmetry": 0.09, "Vzz_axis": "along its bonds to Ga and Ti", "isotope": "127I", "quadrupole_coupling_size_MHz": 552, "highest_NQR_line_MHz": 165}}}, "structure": {"cell": {"a": 8.332, "b": 8.372, "c": 11.867}, "sites": [["Cs", "4i", 0, 0, 0.2501], ["Ga", "2b", 0, 0.5, 0.5], ["Ti", "2d", 0.5, 0, 0.5], ["I", "4j", 0.5, 0, 0.2604], ["I", "8n", 0.2384, 0.2606, 0]], "relaxed_in": "r²SCAN+U+rVV10 (U = 1.4 eV on Ti)", "starting_structure": "a calculated one from the Open Quantum Materials Database"}, "ground_state": {"method": "r²SCAN+U+rVV10", "program": "dft", "energy_above_hull_meV_per_atom": 67, "magnetic_order": "antiferromagnetic"}, "notes_on_the_results": {"notes": ["By Löwdin's projections, I1's p orbital along the axis of Vzz holds 1.63 electrons, and the two across it 1.86 each on average; I2's p orbital along the axis of Vzz holds 1.62 electrons, and the two across it 1.85 each on average. These counts move charge from anions to cations, so they compare only between sites with like neighbours, and to about 0.03 electron. In our tests such counts followed large changes of a gradient, but not always those of about 10%.", "The remaining notes are on the crystal's structure and ground state.", "The crystal's structure is within 0.1 Å of space group Fm-3m.", "The crystal's relaxation began in space group Fm-3m with 10 atoms in the primitive cell, and didn't keep that symmetry.", "The electrons with a U may settle in several states, and this is the lowest that a search found in this cell."]}, "run_times": {"this_property": ["r²SCAN+U+rVV10 single point with electric field gradients (20 atoms, 64 k-points, spin-polarised): 67 s on 16 vCPUs (Intel Xeon).", "r²SCAN+U+rVV10 single point (20 atoms, 64 k-points, spin-polarised): 1.8 min on 16 vCPUs (Intel Xeon).", "Together these used 47 vCPU-minutes."]}}